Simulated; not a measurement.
{"formula": "EuMnI4", "space_group": "P2/m", "property": "magnetic ground state among collinear orders", "method": {"name": "r²SCAN+U+rVV10 (U = 1.7 eV on Mn)", "program": "dft", "known_error": "On oxides and halides with a U in our tests, it told rightly whether a magnet has a net moment or is an antiferromagnet in 158 of 184, missed measured ordered moments by 0.3 μB on average, and gave an order to 10 of 11 that really have none. Its competing phases and elements may have used any of our builds. Put on one zero, their energies agreed within 0.13 meV per atom in nine of ten, but about one magnetic run in fifty ended in another state."}, "notes": ["The moments are spins alone, and a site's is that within a sphere whose radius is about 0.4 of its atom's shortest bond.", "A label such as I1 counts that element's sites, in the structure's order.", "The values with spin–orbit coupling rest on a further run, with no atom moved and the spins started along c. All the others leave it out.", "r²SCAN can make the volume of a compound of divalent Eu 5% too small.", "r²SCAN puts europium's filled 4f states too high, so the real gap may be much wider than r²SCAN's.", "With spin–orbit coupling a gap in r²SCAN+U+rVV10 is usually too narrow, so it needn't be nearer the real one than the gap without."], "caution": "Some of these results are doubtful; see the notes after them.", "structure": {"cell": {"a": 6.918, "b": 4.338, "c": 7.695, "beta": 89.35}, "sites": [["Eu", "1a", 0, 0, 0], ["Mn", "1f", 0, 0.5, 0.5], ["I", "2m", 0.2418, 0, 0.6428], ["I", "2n", 0.2625, 0.5, 0.1917]], "relaxed_in": "r²SCAN+U+rVV10 (U = 1.7 eV on Mn)", "starting_structure": "a calculated one, made by putting other elements into a structure from the Materials Project or the Crystallography Open Database and relaxing it with the learned potential PET-OMat"}, "values": {"magnetic_order": "antiferromagnetic", "kind_of_order_is_decided_in_this_method": false, "net_moment_μB_per_formula_unit": 0.0, "site_moments_μB": {"Eu": [6.91, -6.91], "Mn": [4.65, -4.65], "I1": [0.04, -0.04], "I2": [0.04, -0.04]}, "with_spin_orbit": {"sizes_of_spin_moments_μB": {"Eu": 6.89, "Mn": 4.65}}, "without_it_on_the_same_k_points": {"sizes_of_spin_moments_μB": {"Eu": 6.91, "Mn": 4.65}}, "list_of_orders": [{"order": "the ground state's order (spins opposed in none of the Mn–Mn pairs at 4.34 Å, all at 6.90 Å and all of the Eu–Mn pairs at 4.44 Å)", "energy_meV_per_magnetic_atom": -8.9}, {"order": "Eu opposed to Mn (spins opposed in none of the Mn–Mn pairs at 4.34 Å, none at 6.90 Å and all of the Eu–Mn pairs at 4.44 Å)", "energy_meV_per_magnetic_atom": -8.3}, {"order": "spins opposed in none of the Mn–Mn pairs at 4.34 Å, all at 6.90 Å and half of the Eu–Mn pairs at 4.44 Å", "energy_meV_per_magnetic_atom": -4.6}, {"order": "spins opposed in all of the Mn–Mn pairs at 4.34 Å, none at 6.90 Å and half of the Eu–Mn pairs at 4.44 Å", "energy_meV_per_magnetic_atom": -1.0}, {"order": "parallel spins", "energy_meV_per_magnetic_atom": 0}]}, "ground_state": {"method": "r²SCAN+U+rVV10", "program": "dft", "energy_above_hull_meV_per_atom": 33}, "notes_on_the_results": {"notes": ["By their coarse meshes of k-points, the list's energies can be several meV off.", "The magnetic order is undecided, since the lowest states are too close to rank with confidence. One of them has a net moment of 2.0 μB per formula unit, and the values are for another. Mn spins are parallel out to 4.34 Å, and opposed in all of the Mn–Mn pairs at 6.92 Å and in none at 7.70 Å. Eu spins are parallel out to 4.34 Å, and opposed in all of the Eu–Eu pairs at 6.92 Å and in none at 7.70 Å. The spins form alternating (102) layers, 3.4 Å apart.", "This is the lowest state found from 12 collinear starts. The list's distances and energies, per Eu or Mn atom, are from rougher runs with fewer k-points, on the structure relaxed from parallel spins. With the two compared states relaxed and with the full k-points, this state lies 9.2 meV per Eu or Mn atom below parallel spins. The list leaves out further states, from −4.5 up."]}}